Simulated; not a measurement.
{"formula": "Sr2Cu4BiSb3", "space_group": "P-4m2", "property": "Mössbauer parameters", "of": {"nucleus": "121Sb"}, "method": {"name": "r²SCAN", "program": "dft", "known_error": "In our tests its isomer shifts missed 16 measured ones by 0.5 mm/s on average, and its quadrupole couplings missed 83 measured ones of various elements, three of them Sb's, by 10% in the median."}, "notes": ["The parameters are for atoms at rest. Velocities are for the γ ray of 37.13 keV. The coupling is eQVzz, for the ground level's tabulated quadrupole moment Q of −543 mb (Stone, IAEA, INDC(NDS)-0833, 2021). A site's number counts its element's sites in the structure's order.", "The isomer shift is against InSb, from the density at the nucleus by a straight line that is fitted to the measured shifts of 16 sites. In our tests that line put InSb itself at +0.47 mm/s, and not at zero. How well it ranks similar crystals hasn't been tested.", "Spin–orbit coupling is left out, which can move the gradients at and beside Bi and Sb. In our tests it moved some heavy elements' by next to nothing, and Bi's in Bi₂Se₃ by over half."], "caution": "Some of these results are doubtful; see the notes after them.", "structure": {"cell": {"a": 4.591, "c": 10.899}, "sites": [["Sr", "2g", 0, 0.5, 0.2319], ["Cu", "1a", 0, 0, 0], ["Cu", "1b", 0.5, 0.5, 0], ["Cu", "2g", 0, 0.5, 0.6387], ["Bi", "1c", 0.5, 0.5, 0.5], ["Sb", "1d", 0, 0, 0.5], ["Sb", "2g", 0, 0.5, 0.8727]], "relaxed_in": "r²SCAN", "starting_structure": "a calculated one from the Alexandria database"}, "values": {"sites": {"Sb1": {"isomer_shift_mm_per_s": -1.23, "quadrupole_coupling_mm_per_s": 10.12, "Vzz_1e21_V_per_m2": -23.1, "asymmetry": 0, "Vzz_axis": "along c"}, "Sb2": {"isomer_shift_mm_per_s": 1.84, "quadrupole_coupling_mm_per_s": 0.19}}, "mean_isomer_shift_mm_per_s": 0.82}, "ground_state": {"method": "r²SCAN", "program": "dft", "energy_above_hull_meV_per_atom": 37, "magnetic_order": "none"}, "notes_on_the_results": {"notes": ["At Sb2, a coarser mesh of k-points changes the quadrupole coupling by 0.10 mm/s.", "So its gradient, in 10²¹ V/m², isn't given as a value: Vzz = −0.44 along c (towards a neighbouring Cu) and η = 0.69.", "By Löwdin's projections, Sb1's valence shell holds 1.71 s and 3.63 p electrons, of which the p orbital along the axis of Vzz holds 1.41 electrons, and the two across it 1.11 each on average; Sb2's valence shell holds 1.54 s and 4.07 p electrons, of which the p orbital along the axis of Vzz holds 1.36 electrons, and the two across it 1.36 each on average. These counts move charge from anions to cations, so they compare only between sites with like neighbours, and to about 0.03 electron. In our tests such counts followed large changes of a gradient, but not always those of about 10%. In a few test crystals an s electron was worth about −19 mm/s of shift, and a p electron +1."]}, "run_times": {"this_property": ["r²SCAN single point with electric field gradients (10 atoms, 1,690 k-points): 35 s on 16 vCPUs (AMD EPYC).", "r²SCAN single point with electric field gradients (10 atoms, 784 k-points): 72 s on 4 vCPUs (AMD EPYC).", "r²SCAN single point (10 atoms, 384 k-points): 56 s on 4 vCPUs (AMD EPYC).", "Together these used 18 vCPU-minutes."]}}